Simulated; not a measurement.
{"series": "Core levels of the products of the adsorption of the compounds MF3 on bare CoSi₂(111), ending in a Si–Co–Si trilayer", "what_changes": "the central atom M", "about": "These values are gathered from the members' own records, and the series may have further members that aren't given here. A pair of members is compared in the methods that have both. The methods disagree on it if two put it in opposite orders, each by more than any stated margin, and it's otherwise too close to tell if one is within that margin. Signs are counted likewise. A percentage is null where the mean size is within the margin. Agreement between methods doesn't show that they're right.", "quantities": [{"quantity": "shift of the named atom's line from the free molecule's, in eV", "methods_and_checks": ["Plane-wave PAW DFT in VASP 6.6.1, as the difference of total energies with and without a core hole, corrected on a surface for the hole's periodic images. Each functional takes the same structure, which r²SCAN+rVV10 in our DFT code relaxed, mostly from a learned potential's proposal. Each element's binding energies are tied to one measured line, so the functionals' agreement on their size shows little, and it's their changes between members that test them. The runs have a frozen core, and on our test molecules r²SCAN's 2p shifts of Al, Si, P and S were on average 6 to 7% larger than all-electron PySCF's, by up to 0.6 eV, and some metals' were off by as large a share or more. A small shift whose initial- and final-state parts nearly cancel can be off by a larger one. A member with unlike atoms of an element gives the sort that its note names. Unless the quantity names an element, that atom can be of another element from one member to the next, as the one that binds comes first. Outside metals each face has its own zero, its vacuum level, so a change of binding energy between faces includes that of their potentials, and spectra wouldn't show it as it stands. Members can differ in their site and coverage, and their own records have the known errors."], "members": [{"member": "BF3", "note": "1s of B in BF2, bonded to 2 F, and to Co of the surface; counted from free BF3's B bonded to 3 F; its sort is unchecked against measurements", "r²SCAN": -6.26, "RPBE": -6.13, "PBEsol": -5.99}, {"member": "NF3", "note": "1s of F, bonded to Si of the surface; counted from free NF3's F bonded to N; its sort is unchecked against measurements", "r²SCAN": -4.69, "RPBE": -4.73, "PBEsol": -4.72}, {"member": "ClF3", "note": "2p3/2 of Cl, bonded to Si of the surface; counted from free ClF3's Cl bonded to 3 F; its sort is unchecked against measurements", "r²SCAN": -8.91, "RPBE": -8.79, "PBEsol": -8.72}], "agreement": {"margin": 0.1, "all methods": {"on_each_member's_sign": {"agree": 3, "disagree": 0}, "on_each_pair's_order": {"agree": 3, "disagree": 0}}, "RPBE against r²SCAN": {"on_each_member's_sign": {"agree": 3, "disagree": 0}, "on_each_pair's_order": {"agree": 3, "disagree": 0}, "mean_difference": 0.07, "mean_absolute_difference_as_percent_of_the_mean_size": 1.5, "mean_absolute_difference_in_changes_between_members_as_percent_of_their_mean_size": 4.0}, "PBEsol against r²SCAN": {"on_each_member's_sign": {"agree": 3, "disagree": 0}, "on_each_pair's_order": {"agree": 3, "disagree": 0}, "mean_difference": 0.143, "mean_absolute_difference_as_percent_of_the_mean_size": 2.5, "mean_absolute_difference_in_changes_between_members_as_percent_of_their_mean_size": 7.1}}}, {"quantity": "F 1s binding energy from the Fermi level, in eV", "methods_and_checks": ["Plane-wave PAW DFT in VASP 6.6.1, as the difference of total energies with and without a core hole, corrected on a surface for the hole's periodic images. Each functional takes the same structure, which r²SCAN+rVV10 in our DFT code relaxed, mostly from a learned potential's proposal. Each element's binding energies are tied to one measured line, so the functionals' agreement on their size shows little, and it's their changes between members that test them. The runs have a frozen core, and on our test molecules r²SCAN's 2p shifts of Al, Si, P and S were on average 6 to 7% larger than all-electron PySCF's, by up to 0.6 eV, and some metals' were off by as large a share or more. A small shift whose initial- and final-state parts nearly cancel can be off by a larger one. A member with unlike atoms of an element gives the sort that its note names. Unless the quantity names an element, that atom can be of another element from one member to the next, as the one that binds comes first. Outside metals each face has its own zero, its vacuum level, so a change of binding energy between faces includes that of their potentials, and spectra wouldn't show it as it stands. Members can differ in their site and coverage, and their own records have the known errors."], "members": [{"member": "BF3", "note": "1s of F, bonded to Si of the surface; its sort is unchecked against measurements", "r²SCAN": 684.51, "RPBE": 684.52, "PBEsol": 684.59}, {"member": "NF3", "note": "1s of F, bonded to Si of the surface; its sort is unchecked against measurements", "r²SCAN": 684.82, "RPBE": 684.8, "PBEsol": 684.85}, {"member": "ClF3", "note": "1s of F, bonded to Si of the surface; its sort is unchecked against measurements", "r²SCAN": 685.0, "RPBE": 685.0, "PBEsol": 685.07}], "agreement": {"margin": 0.1, "all methods": {"on_each_member's_sign": {"agree": 3, "disagree": 0}, "on_each_pair's_order": {"agree": 3, "disagree": 0}}, "RPBE against r²SCAN": {"on_each_member's_sign": {"agree": 3, "disagree": 0}, "on_each_pair's_order": {"agree": 3, "disagree": 0}, "mean_difference": -0.00333, "mean_absolute_difference_as_percent_of_the_mean_size": 0.0, "mean_absolute_difference_in_changes_between_members_as_percent_of_their_mean_size": 6.1}, "PBEsol against r²SCAN": {"on_each_member's_sign": {"agree": 3, "disagree": 0}, "on_each_pair's_order": {"agree": 3, "disagree": 0}, "mean_difference": 0.06, "mean_absolute_difference_as_percent_of_the_mean_size": 0.0, "mean_absolute_difference_in_changes_between_members_as_percent_of_their_mean_size": 10.2}}}, {"quantity": "shift from the substrate's own line, of a surface atom that the species has changed, in eV", "methods_and_checks": ["Plane-wave PAW DFT in VASP 6.6.1, as the difference of total energies with and without a core hole, corrected on a surface for the hole's periodic images. Each functional takes the same structure, which r²SCAN+rVV10 in our DFT code relaxed, mostly from a learned potential's proposal. Each element's binding energies are tied to one measured line, so the functionals' agreement on their size shows little, and it's their changes between members that test them. The runs have a frozen core, and on our test molecules r²SCAN's 2p shifts of Al, Si, P and S were on average 6 to 7% larger than all-electron PySCF's, by up to 0.6 eV, and some metals' were off by as large a share or more. A small shift whose initial- and final-state parts nearly cancel can be off by a larger one. A member with unlike atoms of an element gives the sort that its note names. Unless the quantity names an element, that atom can be of another element from one member to the next, as the one that binds comes first. Outside metals each face has its own zero, its vacuum level, so a change of binding energy between faces includes that of their potentials, and spectra wouldn't show it as it stands. Members can differ in their site and coverage, and their own records have the known errors."], "members": [{"member": "BF3", "note": "2p3/2 of surface Co bonded to 7 Si, and to B of the species; its sort is unchecked against measurements", "r²SCAN": 0.05, "RPBE": 0.03, "PBEsol": 0.03}, {"member": "NF3", "note": "2p3/2 of surface Si bonded to Co, and to F and N of the species; its sort is unchecked against measurements", "r²SCAN": 0.99, "RPBE": 0.9, "PBEsol": 0.87}, {"member": "ClF3", "note": "2p3/2 of surface Si bonded to 3 Co and 3 Si, and to F of the species; its sort is unchecked against measurements", "r²SCAN": 0.84, "RPBE": 0.78, "PBEsol": 0.77}], "agreement": {"margin": 0.1, "all methods": {"on_each_member's_sign": {"agree": 2, "disagree": 0, "too_close_to_tell": 1}, "on_each_pair's_order": {"agree": 2, "disagree": 0, "too_close_to_tell": 1}}, "RPBE against r²SCAN": {"on_each_member's_sign": {"agree": 2, "disagree": 0, "too_close_to_tell": 1}, "on_each_pair's_order": {"agree": 3, "disagree": 0}, "mean_difference": -0.0567, "mean_absolute_difference_as_percent_of_the_mean_size": 9.0, "mean_absolute_difference_in_changes_between_members_as_percent_of_their_mean_size": 7.4}, "PBEsol against r²SCAN": {"on_each_member's_sign": {"agree": 2, "disagree": 0, "too_close_to_tell": 1}, "on_each_pair's_order": {"agree": 2, "disagree": 0, "too_close_to_tell": 1}, "mean_difference": -0.07, "mean_absolute_difference_as_percent_of_the_mean_size": 11.2, "mean_absolute_difference_in_changes_between_members_as_percent_of_their_mean_size": 10.6}}}]}